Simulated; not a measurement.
{"title": "The residual resistivity of Ir (fcc) with Sb on sites of Ir, 12.0 for each 100 of all its sites", "composition, at.%": {"Ir": 88.0, "Sb": 12.0}, "the perfect crystal": "Ir (fcc), Fm-3m (225)", "series": ["The residual resistivity of Ir (fcc) with Sb on sites of Ir", "The residual resistivity of Ir (fcc) with defects, about 12 for each 100 of all the crystal's sites", "The residual resistivity of metals with Sb on sites of the host, about 12 for each 100 of all the crystal's sites"], "method": "The Kubo–Greenwood formula, summed by our own script on the levels and velocities of plane-wave PAW DFT in VASP 6.6.1, in r²SCAN, PBEsol and LDA, all on structures that PBEsol relaxed at 400 eV on 2×2×2 k-points. Each method has one self-consistent run on each cell, on 8 other inequivalent k-points, at 400 eV, with a Gaussian smearing of 0.1 eV and the PBE PAW datasets Sb and Ir. The runs have no spin, and no moments were tried. A periodic cell conducts perfectly by itself, so each one's conductivity, as a mean over directions, was summed with an added scattering rate η of 0.1 to 0.5 eV (a Lorentzian's half width), and fitted to 1/(ρ + aη) + cη. The result is the cells' mean ρ, and the extrapolation is our own. The atoms are at rest, so it leaves out phonons, as well as grain boundaries, surfaces, spin–orbit coupling and localisation beyond the cell.", "structures found by": "Three supercells of different shapes each had 208 Ir sites. In each, 25 random Ir atoms were replaced by Sb. Each cell was shaken and relaxed on the learned potential PET-MAD, and PBEsol then relaxed its atoms and its cell. The disorder is frozen in, and wasn't annealed. We didn't calculate whether the crystal would hold so much, or would hold it in this form, so a real film may instead have other defects, clusters or a second phase.", "our tests": "We compared about 680 of our results with about 3 defects for each 100 sites, in PBEsol, with the dilute limit by another method and program, which they needn't match exactly. In hosts with ample carriers, about 530 defects with no spin gave a median of 0.99 times that limit, with four fifths between 0.78 and 1.22 times, and all between 0.3 and 2.5. Another 70 weak scatterers, whose limit is under 5 µΩ·cm, gave 0.8 to 2.3 times, and 34 that were run with spin 0.2 to 1.9. In semimetals and other hosts with few carriers, 46 gave 0.1 to 3.3 times. That leaves out the cases that we call unresolved and ten whose guests lay in another place, and no larger amount was compared. The functionals share these errors, so their spread is no bound on them.", "lab check": "This method narrowly passed its lab check on crystals. r²SCAN (or PBEsol, for three with moments) was off by a factor of 1.32 on average, where our limit for passing is 1.35, against the measured residual resistivities of 21 crystals with 2 to 26% of vacancies or solutes. It gave 0.6 to 1.3 times the measured value, but 3.5 times for one nitride whose perfect crystal is unstable. It put in the right order all ten pairs that differ only in amount, and whose measured values differ by over 20%. None had interstitials or exchanged atoms, and none was of NiAl, TiN, Ru, Mo, Rh or Ir.", "results": {"r²SCAN": {"the residual resistivity, in µΩ·cm": 60.2, "the same from each cell alone, µΩ·cm": [60.7, 60.6, 59.2], "the same from η of 0.2 to 0.6 eV, µΩ·cm": 60.5, "the same for the perfect crystal, which should give zero, µΩ·cm": 0.1, "states at the Fermi level, per eV and atom": 0.85, "the perfect crystal's states there": 0.81}, "PBEsol": {"the residual resistivity, in µΩ·cm": 57.7, "the same from each cell alone, µΩ·cm": [58.0, 58.1, 56.9], "the same from η of 0.2 to 0.6 eV, µΩ·cm": 57.9, "the same for the perfect crystal, which should give zero, µΩ·cm": 0.1, "states at the Fermi level, per eV and atom": 0.92, "the perfect crystal's states there": 0.84}, "LDA": {"the residual resistivity, in µΩ·cm": 56.9, "the same from each cell alone, µΩ·cm": [57.1, 57.3, 56.3], "the same from η of 0.2 to 0.6 eV, µΩ·cm": 57.2, "the same for the perfect crystal, which should give zero, µΩ·cm": 0.1, "states at the Fermi level, per eV and atom": 0.92, "the perfect crystal's states there": 0.84}}, "the methods' range, as % of their mean": 6, "the resistivity over the number of defects for each 100 of all the sites, µΩ·cm": {"r²SCAN": 5.0, "PBEsol": 4.8, "LDA": 4.7}, "each element's rough share of the states at the Fermi level within the atoms' spheres, in r²SCAN, %": {"Ir": 98, "Sb": 2}, "the relaxed cells, in PBEsol": {"density, g/cm³": 20.6, "the perfect crystal's density, g/cm³": 22.6, "swelling over the perfect crystal with as many sites, % by volume (unsure by 0.5 points or more)": 4.9, "the largest principal strain of any cell against the perfect crystal, at equal volumes, % (unsure by up to 2 points)": 0.2, "rms move of the atoms from their sites, Å": 0.1, "shortest and typical distance from an atom of the first element to the nearest of the second, Å": {"Sb–Sb": [2.86, 3.07], "Sb–Ir": [2.6, 2.67], "Ir–Ir": [2.61, 2.68]}}, "the first cell": {"vectors, Å": [[3.914, -9.761, 9.741], [3.889, -7.799, -11.67], [13.629, 5.84, 0.012]], "atoms, Å": [["Sb", 15.59, -13.82, -2.03], ["Sb", 19.48, -9.8, -1.91], ["Sb", 15.58, -11.5, 0.03], ["Sb", 7.91, -5.94, -9.68], ["Sb", 5.82, -9.78, -8.08], ["Sb", 11.68, -4.02, -7.69], ["Sb", 5.87, -11.77, -5.75], ["Sb", 15.55, -5.82, -1.91], ["Sb", 9.66, -13.54, 0.02], ["Sb", 5.84, -7.93, -5.87], ["Sb", 7.8, -9.74, -1.95], ["Sb", 13.68, -9.79, 3.88], ["Sb", 5.83, -5.86, -3.89], ["Sb", 9.79, -4.09, -2.0], ["Sb", 17.53, -3.88, 5.86], ["Sb", 19.47, -7.83, 3.91], ["Sb", 5.73, -3.95, -1.74], ["Sb", 7.66, -1.79, -2.07], ["Sb", 9.86, 0.21, -2.03], ["Sb", 3.89, -7.79, 0.01], ["Sb", 9.82, -1.97, 0.25], ["Sb", 9.62, -7.95, 5.84], ["Sb", 11.67, -5.85, 5.86], ["Sb", 13.8, -3.78, 5.9], ["Sb", 11.63, 3.92, -0.02], ["Ir", 17.44, -3.93, -9.78], ["Ir", 17.48, -5.9, -7.75], ["Ir", 17.47, -7.83, -5.8], ["Ir", 15.52, -11.62, -3.85], ["Ir", 17.49, -9.71, -3.84], ["Ir", 19.48, -7.81, -3.85], ["Ir", 17.37, -11.75, -1.91], ["Ir", 11.69, -5.92, -9.7], ["Ir", 13.68, -3.94, -9.62], ["Ir", 15.54, -2.0, -9.69], ["Ir", 9.74, -9.77, -7.74], ["Ir", 11.69, -7.83, -7.75], ["Ir", 13.66, -5.9, -7.73], ["Ir", 15.58, -3.94, -7.72], ["Ir", 9.76, -11.73, -5.81], ["Ir", 11.7, -9.74, -5.85], ["Ir", 13.62, -7.8, -5.81], ["Ir", 15.57, -5.9, -5.81], ["Ir", 17.4, -3.92, -5.82], ["Ir", 9.78, -13.63, -3.85], ["Ir", 11.68, -11.67, -3.91], ["Ir", 13.62, -9.74, -3.89], ["Ir", 15.55, -7.81, -3.92], ["Ir", 17.5, -5.87, -3.88], ["Ir", 9.7, -15.58, -1.98], ["Ir", 11.68, -13.69, -1.91], ["Ir", 13.52, -11.62, -1.96], ["Ir", 15.56, -9.66, -1.97], ["Ir", 17.49, -7.76, -1.92], ["Ir", 17.59, -9.69, 0.02], ["Ir", 19.51, -7.75, 0.05], ["Ir", 5.84, -7.72, -9.78], ["Ir", 9.81, -3.78, -9.76], ["Ir", 7.81, -7.89, -7.71], ["Ir", 9.78, -5.9, -7.74], ["Ir", 13.68, -1.94, -7.75], ["Ir", 15.55, 0.0, -7.82], ["Ir", 7.93, -9.82, -5.79], ["Ir", 9.77, -7.83, -5.83], ["Ir", 11.71, -5.94, -5.76], ["Ir", 13.7, -3.94, -5.79], ["Ir", 15.57, -1.92, -5.82], ["Ir", 7.87, -11.73, -3.87], ["Ir", 9.81, -9.73, -3.91], ["Ir", 11.7, -7.82, -3.84], ["Ir", 13.61, -5.86, -3.89], ["Ir", 15.56, -3.9, -3.86], ["Ir", 7.79, -13.58, -1.95], ["Ir", 9.83, -11.67, -1.98], ["Ir", 11.65, -9.72, -1.93], ["Ir", 13.63, -7.84, -1.93], ["Ir", 17.55, -3.91, -1.96], ["Ir", 7.8, -15.65, 0.02], ["Ir", 11.74, -11.66, 0.0], ["Ir", 13.6, -9.69, 0.04], ["Ir", 15.56, -7.83, 0.03], ["Ir", 17.54, -5.85, 0.05], ["Ir", 13.55, -11.69, 1.99], ["Ir", 15.62, -9.72, 2.01], ["Ir", 17.52, -7.8, 1.92], ["Ir", 3.82, -7.8, -7.8], ["Ir", 5.83, -5.85, -7.77], ["Ir", 7.82, -3.91, -7.75], ["Ir", 7.83, -5.84, -5.89], ["Ir", 9.76, -3.91, -5.8], ["Ir", 11.73, -1.99, -5.81], ["Ir", 13.62, -0.04, -5.85], ["Ir", 5.81, -9.77, -3.88], ["Ir", 7.87, -7.79, -3.94], ["Ir", 9.74, -5.91, -3.93], ["Ir", 11.72, -3.92, -3.94], ["Ir", 13.63, -1.97, -3.89], ["Ir", 15.56, -0.05, -3.85], ["Ir", 5.79, -11.73, -1.93], ["Ir", 9.8, -7.79, -1.91], ["Ir", 11.76, -5.89, -1.93], ["Ir", 13.57, -3.89, -1.93], ["Ir", 15.5, -2.01, -1.93], ["Ir", 7.73, -11.66, 0.02], ["Ir", 9.74, -9.77, 0.04], ["Ir", 11.68, -7.78, 0.03], ["Ir", 13.61, -5.87, 0.04], ["Ir", 15.55, -3.89, 0.07], ["Ir", 7.76, -13.67, 1.97], ["Ir", 9.74, -11.69, 1.95], ["Ir", 11.65, -9.74, 1.91], ["Ir", 13.66, -7.77, 1.92], ["Ir", 15.61, -5.87, 1.93], ["Ir", 17.52, -3.93, 2.01], ["Ir", 15.65, -7.77, 3.92], ["Ir", 17.53, -5.87, 3.89], ["Ir", 3.9, -5.87, -5.84], ["Ir", 5.79, -3.88, -5.92], ["Ir", 7.71, -2.02, -5.84], ["Ir", 3.82, -7.83, -3.86], ["Ir", 7.69, -3.92, -3.95], ["Ir", 9.73, -2.06, -3.85], ["Ir", 11.81, -0.02, -3.9], ["Ir", 13.66, 1.95, -3.87], ["Ir", 5.84, -7.81, -1.94], ["Ir", 7.82, -5.94, -1.89], ["Ir", 11.63, -1.9, -1.86], ["Ir", 13.65, -0.02, -1.91], ["Ir", 5.8, -9.75, 0.07], ["Ir", 7.79, -7.79, 0.05], ["Ir", 9.77, -5.91, 0.09], ["Ir", 11.78, -3.94, 0.06], ["Ir", 13.64, -1.97, 0.02], ["Ir", 15.54, -0.06, 0.0], ["Ir", 5.85, -11.65, 1.95], ["Ir", 7.81, -9.75, 1.93], ["Ir", 9.73, -7.82, 1.98], ["Ir", 11.67, -5.85, 1.98], ["Ir", 13.63, -3.92, 1.97], ["Ir", 15.56, -1.95, 2.01], ["Ir", 7.77, -11.67, 3.87], ["Ir", 9.73, -9.75, 3.82], ["Ir", 11.68, -7.77, 3.79], ["Ir", 13.68, -5.85, 3.83], ["Ir", 15.58, -3.9, 3.82], ["Ir", 13.68, -7.75, 5.76], ["Ir", 15.64, -5.92, 5.83], ["Ir", 3.86, -3.87, -3.91], ["Ir", 5.78, -1.9, -3.99], ["Ir", 7.81, -0.02, -4.08], ["Ir", 3.82, -5.84, -1.96], ["Ir", 11.79, 1.97, -1.96], ["Ir", 13.7, 3.88, -1.9], ["Ir", 5.88, -5.91, 0.08], ["Ir", 7.85, -3.93, 0.09], ["Ir", 11.82, 0.01, 0.09], ["Ir", 13.69, 1.91, 0.03], ["Ir", 5.87, -7.83, 2.0], ["Ir", 7.8, -5.87, 1.98], ["Ir", 9.76, -3.95, 2.02], ["Ir", 11.77, -1.96, 2.02], ["Ir", 13.67, -0.01, 1.98], ["Ir", 5.86, -9.77, 3.87], ["Ir", 7.76, -7.81, 3.89], ["Ir", 9.74, -5.88, 3.91], ["Ir", 11.69, -3.9, 3.89], ["Ir", 13.65, -1.93, 3.94], ["Ir", 15.59, -0.02, 3.89], ["Ir", 5.85, -11.7, 5.89], ["Ir", 7.72, -9.81, 5.85], ["Ir", 15.64, -1.81, 5.86], ["Ir", 11.64, -7.89, 7.73], ["Ir", 13.67, -5.88, 7.73], ["Ir", 15.64, -3.89, 7.83], ["Ir", 1.95, -3.93, -1.94], ["Ir", 3.86, -1.96, -1.95], ["Ir", 5.73, -0.01, -1.9], ["Ir", 3.82, -3.93, 0.08], ["Ir", 5.87, -1.97, 0.04], ["Ir", 7.82, -0.04, 0.02], ["Ir", 9.8, 1.87, 0.1], ["Ir", 3.9, -5.83, 1.99], ["Ir", 5.86, -3.92, 1.96], ["Ir", 7.77, -1.99, 2.04], ["Ir", 9.76, 0.02, 2.02], ["Ir", 11.71, 1.88, 2.02], ["Ir", 3.93, -7.76, 3.88], ["Ir", 5.88, -5.87, 3.9], ["Ir", 7.8, -3.93, 3.9], ["Ir", 9.74, -1.96, 3.92], ["Ir", 11.7, -0.07, 3.93], ["Ir", 5.93, -7.79, 5.84], ["Ir", 7.77, -5.8, 5.84], ["Ir", 9.7, -3.88, 5.85], ["Ir", 11.62, -1.96, 5.83], ["Ir", 5.87, -9.75, 7.82], ["Ir", 7.75, -7.78, 7.85], ["Ir", 9.65, -5.8, 7.81], ["Ir", 1.96, -1.97, 0.01], ["Ir", 3.89, -0.07, -0.02], ["Ir", 5.81, 1.9, -0.03], ["Ir", 1.94, -3.99, 1.94], ["Ir", 3.97, -1.97, 1.91], ["Ir", 5.91, -0.07, 1.96], ["Ir", 3.97, -3.92, 3.9], ["Ir", 4.01, -5.88, 5.84], ["Ir", 3.96, -7.76, 7.78], ["Ir", 0.11, -0.01, -0.01]]}, "run_times": ["relaxations with the learned potential PET-MAD, and not DFT, 4 runs (208 atoms): 32 to 90 s each on 4 vCPUs (AMD EPYC).", "PBEsol relaxation, in VASP, 4 runs (208 atoms): 1,807 to 7,355 s each on 32 vCPUs (AMD EPYC, Intel Xeon).", "r²SCAN single point with optical matrix elements, in VASP, 6 runs (208 atoms): 3,081 to 6,249 s each on 32 vCPUs (AMD EPYC, Intel Xeon).", "PBEsol single point with optical matrix elements, in VASP, 6 runs (208 atoms): 2,370 to 6,218 s each on 32 vCPUs (AMD EPYC, Intel Xeon).", "LDA single point with optical matrix elements, in VASP, 6 runs (208 atoms): 1,721 to 5,541 s each on 32 vCPUs (AMD EPYC, Intel Xeon)."]}